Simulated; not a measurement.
{"conductor": "Cu (fcc)", "boundary": "Σ9 (221)[1-10] symmetric tilt boundary", "disorientation_deg": 38.9, "guest": "Zn", "series": ["The resistance that guests add to the Σ9 (221)[1-10] symmetric tilt boundary of Cu (fcc)", "The resistance that Zn adds to conductors' grain boundaries"], "method": "Landauer transmission at zero bias between two semi-infinite perfect crystals, from plane-wave PAW DFT in our DFT code, in r²SCAN, PBEsol and LAK (the meta-GGA of Lebeda, Aschebrock and Kümmel), all on one structure. The junction's potential comes from a slab of 80 atoms, with about 15 Å or more of each crystal, k-points that span 38 Å or more, a Gaussian smearing of 0.1 eV and no search for lower electronic states. Each crystal's potential comes from a bulk run of its own. The plane waves fade out smoothly around 450 eV in r²SCAN, 360 eV in PBEsol and 570 eV in LAK. The conductance per area, G, is averaged over the electrons' energies at 300 K, with the atoms at rest, and is summed over 1,219 inequivalent k-points in r²SCAN, which the program refined. With G₁ and G₂ the perfect crystals' ballistic conductances, the specific resistance is 1/G − (1/G₁ + 1/G₂)/2, a formula that takes the arriving electrons' directions to be randomised. 1 fΩ m² is 10⁻¹⁵ Ω m². Those sizes and methods are of the cell with 5.21 guests per nm². The clean boundary has the same cutoffs, in its own repeat.", "structure_found_by": "The clean boundary is flat, ordered and at 0 K. 1,177 trials on interatomic potentials, ranked by the learned potential PET-MAD, proposed its forms. r²SCAN relaxed the best in a periodic bicrystal, whose boundaries are about 12 Å apart, and this is the lowest that ended soundly, or the simplest that ties with it. It was then set between two perfect crystals at r²SCAN's lattice, which were held at the offset of that bicrystal's grains, and r²SCAN relaxed the 18 Å between them again, in a slab with about 7 Å or more of each. At 1.3 guests per nm², a learned potential proposed the guest's sites, r²SCAN relaxed 6 of them, and the lowest sound one was taken. Each denser cell starts from that site in a smaller repeat, with no new search, so it needn't be the lowest form at its coverage, and whether it would form wasn't calculated. Every cell was relaxed as a bicrystal with guests at one of its two boundaries, whose grains could part and slide, and then between perfect crystals as the clean one was. The guests are an ordered array, and not a random one. The dilute guest had no moment over 0.1 μB, so no cell has spin.", "tests": "On 15 ordered grain boundaries in 11 conductors, 25 Å of each crystal in the slab changed the resistance by at most 0.5%. Relaxing a region about 10 Å thicker around each of those boundaries changed its resistance by at most 2%. As a second code, SIESTA with TBtrans repeated 200 of our smaller ordered boundaries in PBEsol, on the same structures and by the same formula. Of those, 95 had a guest, and 183 were drawn at random. It gave no result on 2 more. Our DFT code's whole resistance differed from SIESTA's by a median 1.3%, and by at most 20%. In seven null tests, in which the guest was the host's own atom in a shaken supercell, the resistance came within 1.5% of the clean boundary's, and our margin for a real change is twice that. Without the refined run, what the guests add in the main method moved by a median 0.2% of the clean boundary's resistance, and by at most 3%, in 51 cells of 19 cases. A null test at copper's coherent twin was then 3.6% off, so without that run the margin is 7% at a boundary that reflects under a tenth.", "lab_check": "We found no usable measurement of what a known amount of an impurity adds to a boundary's resistance. On elemental metals' clean boundaries this method missed its lab check, as in earlier studies, since real polycrystals resisted up to several times as much.", "the_dilute_site": {"about": "In r²SCAN, PBEsol and RPBE, on r²SCAN's structures, scaled to each method's lattice, at a fixed length and at 0 K. A negative energy favours the boundary over the guest's lowest site in the bulk. In 20 tests, twice the area moved such an energy by about 0.04 eV on average (3 to 6% of the mean size), and by 0.2 eV at most. The lab check above isn't of these energies.", "sort": "in place of Cu", "distance_from_the_boundary's_plane_A": 1.53, "segregation_energy_eV": {"r²SCAN": -0.05, "PBEsol": -0.06, "RPBE": -0.05}}, "by_coverage": [{"guests_per_nm2": 1.3, "guests'_spacing_along_their_rows_and_between_those_A": [9.1, 8.4], "doubts": ["Some of these results are doubtful; see the notes after them."], "results": {"r²SCAN": {"specific_resistance_fOhm_m2": 0.243, "conductance_per_fOhm_m2": 0.8922, "perfect_crystal's_ballistic_conductance_per_fOhm_m2": 1.14, "percent_of_channels_reflected": 21.7, "program's_estimate_of_the_k_sum's_error_in_the_conductance_percent": 0.6}, "PBEsol": {"specific_resistance_fOhm_m2": 0.24, "conductance_per_fOhm_m2": 0.8953, "perfect_crystal's_ballistic_conductance_per_fOhm_m2": 1.14, "percent_of_channels_reflected": 21.5, "program's_estimate_of_the_k_sum's_error_in_the_conductance_percent": 0.6}, "LAK": {"specific_resistance_fOhm_m2": 0.249, "conductance_per_fOhm_m2": 0.887, "perfect_crystal's_ballistic_conductance_per_fOhm_m2": 1.14, "percent_of_channels_reflected": 22.1, "program's_estimate_of_the_k_sum's_error_in_the_conductance_percent": 0.6}}, "clean_boundary's_specific_resistance_fOhm_m2": {"r²SCAN": 0.25, "PBEsol": 0.247, "LAK": 0.255}, "added_resistance_fOhm_m2": {"r²SCAN": -0.006, "PBEsol": -0.007, "LAK": -0.006}, "added_as_percent_of_the_clean": {"r²SCAN": -3, "PBEsol": -3, "LAK": -2}, "agreement": "The change is within our margin of 3% in every method.", "in_r²SCAN": {"guest's_neighbours_within_1.25_times_its_shortest_bonds_A": {"Cu": [2.5, 2.5, 2.51, 2.51, 2.54, 2.54, 2.59, 2.59, 2.6, 2.61, 2.61, 3.04]}, "widening_over_the_clean_boundary_A": 0.01, "grains'_slide_from_the_start_A": 0.01, "largest_change_in_a_distance_under_3.5_A_from_the_start_A": 0.01, "guest's_Bader_charge_e": 0.24}, "notes_on_the_results": {"doubts": ["In r²SCAN and PBEsol and LAK this cell or the clean one lacks the second, refined self-consistent run, so their difference is less sure."]}}, {"guests_per_nm2": 2.61, "guests'_spacing_along_their_rows_and_between_those_A": [5.1, 7.6], "doubts": ["Some of these results are doubtful; see the notes after them."], "results": {"r²SCAN": {"specific_resistance_fOhm_m2": 0.249, "conductance_per_fOhm_m2": 0.8888, "perfect_crystal's_ballistic_conductance_per_fOhm_m2": 1.14, "percent_of_channels_reflected": 22.1, "program's_estimate_of_the_k_sum's_error_in_the_conductance_percent": 0.6}, "PBEsol": {"specific_resistance_fOhm_m2": 0.245, "conductance_per_fOhm_m2": 0.892, "perfect_crystal's_ballistic_conductance_per_fOhm_m2": 1.14, "percent_of_channels_reflected": 21.9, "program's_estimate_of_the_k_sum's_error_in_the_conductance_percent": 0.6}, "LAK": {"specific_resistance_fOhm_m2": 0.255, "conductance_per_fOhm_m2": 0.8828, "perfect_crystal's_ballistic_conductance_per_fOhm_m2": 1.14, "percent_of_channels_reflected": 22.5, "program's_estimate_of_the_k_sum's_error_in_the_conductance_percent": 0.6}}, "clean_boundary's_specific_resistance_fOhm_m2": {"r²SCAN": 0.25, "PBEsol": 0.247, "LAK": 0.255}, "added_resistance_fOhm_m2": {"r²SCAN": -0.001, "PBEsol": -0.001, "LAK": 0.001}, "added_as_percent_of_the_clean": {"r²SCAN": 0, "PBEsol": -1, "LAK": 0}, "agreement": "The change is within our margin of 3% in every method.", "in_r²SCAN": {"guest's_neighbours_within_1.25_times_its_shortest_bonds_A": {"Cu": [2.5, 2.5, 2.51, 2.51, 2.53, 2.53, 2.6, 2.6, 2.6, 2.61, 2.61, 3.04]}, "widening_over_the_clean_boundary_A": 0.03, "grains'_slide_from_the_start_A": 0.03, "largest_change_in_a_distance_under_3.5_A_from_the_start_A": 0.05, "guest's_Bader_charge_e": 0.24}, "notes_on_the_results": {"doubts": ["In r²SCAN and PBEsol and LAK this cell or the clean one lacks the second, refined self-consistent run, so their difference is less sure."]}}, {"guests_per_nm2": 5.21, "guests'_spacing_along_their_rows_and_between_those_A": [2.5, 7.6], "doubts": ["Some of these results are doubtful; see the notes after them."], "results": {"r²SCAN": {"specific_resistance_fOhm_m2": 0.267, "conductance_per_fOhm_m2": 0.8739, "perfect_crystal's_ballistic_conductance_per_fOhm_m2": 1.14, "percent_of_channels_reflected": 23.3, "program's_estimate_of_the_k_sum's_error_in_the_conductance_percent": 0.5}, "PBEsol": {"specific_resistance_fOhm_m2": 0.262, "conductance_per_fOhm_m2": 0.878, "perfect_crystal's_ballistic_conductance_per_fOhm_m2": 1.14, "percent_of_channels_reflected": 23.0, "program's_estimate_of_the_k_sum's_error_in_the_conductance_percent": 0.4}, "LAK": {"specific_resistance_fOhm_m2": 0.276, "conductance_per_fOhm_m2": 0.8657, "perfect_crystal's_ballistic_conductance_per_fOhm_m2": 1.14, "percent_of_channels_reflected": 23.9, "program's_estimate_of_the_k_sum's_error_in_the_conductance_percent": 0.5}}, "clean_boundary's_specific_resistance_fOhm_m2": {"r²SCAN": 0.25, "PBEsol": 0.247, "LAK": 0.255}, "added_resistance_fOhm_m2": {"r²SCAN": 0.017, "PBEsol": 0.015, "LAK": 0.022}, "added_as_percent_of_the_clean": {"r²SCAN": 7, "PBEsol": 6, "LAK": 9}, "agreement": "All 3 methods with a value have it raise the resistance, by 6% to 9%.", "in_r²SCAN": {"guest's_neighbours_within_1.25_times_its_shortest_bonds_A": {"Cu": [2.52, 2.52, 2.53, 2.53, 2.61, 2.61, 2.63, 2.63, 2.63, 3.05], "Zn": [2.53, 2.53]}, "widening_over_the_clean_boundary_A": 0.08, "grains'_slide_from_the_start_A": 0.02, "largest_change_in_a_distance_under_3.5_A_from_the_start_A": 0.09, "guest's_Bader_charge_e": 0.2}, "notes_on_the_results": {"doubts": ["In r²SCAN and PBEsol and LAK this cell or the clean one lacks the second, refined self-consistent run, so their difference is less sure."]}}], "the_boundary": {"about": "In r²SCAN, for the clean boundary in the periodic bicrystal. A bond joins atoms within 3.05 Å. An atom is disturbed if its neighbours lie, as a root mean square, over a tenth of the shortest bond from their places in either grain.", "lattice_constants_A": [3.576, 3.576, 3.576], "energy_J_m2": 0.876, "excess_volume_A3_per_A2": 0.25, "repeat's_area_A2": 19.2, "the_boundary's_plane_is": "a glide plane", "disturbed_atoms_per_nm2": 41.7, "net_bonds_missing_per_nm2": 31.3, "shortest_distances_A": {"bicrystal": {"Cu–Cu": 2.36}, "bulk": {"Cu–Cu": 2.53}}}, "structure_at_5.21_guests_per_nm2": {"guest's_place_among_the_atoms_between_counted_from_0": 12, "repeat_in_the_plane_A": [[2.5284, 0.0, 0.0], [0.0, 7.5851, 0.0]], "lower_crystal": {"fills_the_heights_below_A": 3.103, "vectors_A": [[-2.5284, 0.0, 0.0], [0.0, -7.5851, 0.0], [1.2642, 2.107, 0.5959]], "atoms_A": [["Cu", 1.272, 4.629, 5.784]]}, "atoms_between_A": [["Cu", 1.272, 3.788, 3.401], ["Cu", 0.007, 5.897, 3.996], ["Cu", 1.272, 0.413, 4.594], ["Cu", 0.007, 2.519, 5.183], ["Cu", 1.272, 4.636, 5.779], ["Cu", 0.007, 6.734, 6.39], ["Cu", 1.271, 1.25, 6.976], ["Cu", 0.007, 3.369, 7.544], ["Cu", 1.271, 5.477, 8.177], ["Cu", 0.007, 7.577, 8.787], ["Cu", 1.271, 2.109, 9.325], ["Cu", 0.007, 4.207, 9.928], ["Zn", 1.271, 6.262, 10.682], ["Cu", 0.007, 0.91, 11.16], ["Cu", 1.271, 2.97, 11.659], ["Cu", 0.006, 6.768, 12.804], ["Cu", 1.27, 4.691, 13.3], ["Cu", 0.006, 2.513, 13.769], ["Cu", 1.27, 0.477, 14.482], ["Cu", 0.006, 5.936, 15.107], ["Cu", 1.27, 3.792, 15.622], ["Cu", 0.006, 1.714, 16.238], ["Cu", 1.27, 7.197, 16.871], ["Cu", 0.006, 5.067, 17.436], ["Cu", 1.27, 2.969, 18.027], ["Cu", 0.006, 0.873, 18.639], ["Cu", 1.27, 6.34, 19.231], ["Cu", 0.006, 4.234, 19.821], ["Cu", 1.27, 2.132, 20.421], ["Cu", 0.006, 0.023, 21.015]], "upper_crystal": {"fills_the_heights_above_A": 21.313, "vectors_A": [[2.5284, 0.0, 0.0], [0.0, 7.5851, 0.0], [-1.2642, -2.107, 0.5959]], "atoms_A": [["Cu", 1.27, 2.972, 18.036]]}}, "run_times": ["r²SCAN relaxation between two leads, in our DFT code (54 atoms): 12 s on one H200.", "r²SCAN relaxation of a bicrystal and its third vector, in our DFT code, 2 runs (80 to 160 atoms): 103 to 112 s each on 32 vCPUs (AMD EPYC, Intel Xeon).", "r²SCAN relaxation of a bicrystal and its third vector, in our DFT code, 2 runs (80 to 160 atoms): 10 s each on one H200.", "r²SCAN relaxation between two leads, in our DFT code, 3 runs (54 to 216 atoms): 47 to 1,061 s each on 32 vCPUs (AMD EPYC, Intel Xeon).", "r²SCAN transmission in our DFT code (320 atoms): 405 s on one H100.", "PBEsol transmission in our DFT code (320 atoms): 328 s on one H100.", "LAK transmission in our DFT code (320 atoms): 514 s on one H100.", "r²SCAN transmission in our DFT code, 3 runs (80 to 160 atoms): 237 to 4,797 s each on 32 vCPUs (AMD EPYC, Intel Xeon).", "PBEsol transmission in our DFT code, 3 runs (80 to 160 atoms): 201 to 2,263 s each on 32 vCPUs (AMD EPYC, Intel Xeon).", "LAK transmission in our DFT code, 3 runs (80 to 160 atoms): 673 to 2,493 s each on 32 vCPUs (AMD EPYC, Intel Xeon).", "r²SCAN relaxation of a bicrystal and its third vector, in our DFT code, 2 runs (40 atoms): 14 to 43 s each on 16 vCPUs (AMD EPYC)."]}